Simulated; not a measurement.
{"formula": "Sr2NiIr", "space_group": "R3m", "property": "magnetic ground state among collinear orders", "method": {"name": "r²SCAN+rVV10", "program": "dft", "known_error": "On metals of V to Ni other than oxides and halides in our tests, it told rightly whether a magnet has a net moment or is an antiferromagnet in 82 of 96, made strong magnets' net moments 14% too large on average, and gave moments to 13 of 22 that have no magnetic order. Its competing phases and elements may have used one too. Put on one zero, their energies agreed within 0.13 meV per atom in nine of ten, but about one magnetic run in fifty ended in another state."}, "notes": ["The moments are spins alone, and a site's is that within a sphere whose radius is about 0.4 of its atom's shortest bond.", "The values with spin–orbit coupling rest on a further run, with no atom moved and the spins started along c. All the others leave it out.", "Plain r²SCAN's moments in the antiferromagnetic metals that we tested were about right where the measured ones are large, but 1 to 2 μB too high where those are about 2 μB or less. Plain r²SCAN also gives moments, small or large, to many metals that have no magnetic order."], "caution": "Some of these results are doubtful; see the notes after them.", "structure": {"cell": {"a": 4.155, "c": 24.079}, "sites": [["Sr", "3a", 0, 0, 0], ["Sr", "3a", 0, 0, 0.1655], ["Ni", "3a", 0, 0, 0.416], ["Ir", "3a", 0, 0, 0.7495]], "relaxed_in": "r²SCAN+rVV10", "starting_structure": "a calculated one from the Open Quantum Materials Database"}, "values": {"magnetic_order": "antiferromagnetic", "kind_of_order_is_decided_in_this_method": false, "net_moment_μB_per_formula_unit": 0.0, "site_moments_μB": {"Ni": [0.23, -0.23], "Ir": [0.13, -0.13]}, "with_spin_orbit": {"sizes_of_spin_moments_μB": {"Ni": 0.19}}, "without_it_on_the_same_k_points": {"sizes_of_spin_moments_μB": {"Ni": 0.24}}, "list_of_orders": [{"order": "the ground state's order (spins opposed in all of the Ni–Ni pairs at 8.38 Å)", "energy_meV_per_magnetic_atom": -0.1}, {"order": "parallel spins", "energy_meV_per_magnetic_atom": 0}, {"order": "no moments", "energy_meV_per_magnetic_atom": 3.6}]}, "ground_state": {"method": "r²SCAN+rVV10", "program": "dft", "energy_above_hull_meV_per_atom": 0}, "notes_on_the_results": {"notes": ["By their coarse meshes of k-points, the list's energies can be several meV off.", "The magnetic order is undecided, since the lowest states are too close to rank with confidence. The values are for one of them. Spins are parallel out to 7.20 Å, and opposed in all of the Ir–Ni pairs at 8.03 Å and in none of the Ir–Ir pairs at 8.31 Å. The spins form alternating (001) layers, 8.0 Å apart. DFT often gives a metal weak moments that the real one lacks, so this one's may not be real.", "This is the lowest state found from five collinear starts. The list's distances and energies, per Ni or Ir atom, are from rougher runs with fewer k-points, on the structure relaxed from parallel spins. With the two compared states relaxed and with the full k-points, this state lies 0.3 meV per Ni or Ir atom below parallel spins."]}}